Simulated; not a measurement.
{"molecule": "Mo(CO)4(OH2)", "what": "The cross section and rate for the ionisation of aquatetracarbonylmolybdenum by electrons, with its polarisability, in the gas", "formula": "C4H2MoO5", "ligands": {"CO": "carbonyl", "OH2": "aqua"}, "about": "Each species is calculated as one molecule in vacuum, in its lowest form found. Molecules are chosen to fill series, and some have never been made.", "series": ["The ions of M(CO)4(OH2), in the gas", "The ions of Mo(CO)4L (L neutral), in the gas"], "method": {"structure": "The lowest form found of the neutral, a singlet, from starts that the learned potential OrbMol-v2 proposed. It was relaxed in ωB97X-D3(BJ), in PySCF.", "cross_section": "The binary-encounter-Bethe (BEB) model of Kim and Rudd (Phys. Rev. A 50, 3954), a formula with no fitted constant, on the binding and kinetic energies of Hartree–Fock orbitals from PySCF 2.15.1. Those are in def2-TZVP. The level with the largest share (100%) of the orbital that ωB97X-D3(BJ)'s ion lacks is moved to ωB97M-V's vertical ionisation energy, as is any that lies above that, and the others keep Hartree–Fock's energies, which are often too deep. The rates depend strongly on those levels, so they're rougher than the peak. It's the total over all the ions that a collision gives, but leaves out excitation followed by autoionisation. Orbitals of like energies are listed together. Atoms beyond Ne have that basis uncontracted, and SBKJC core potentials, after Huo and Kim (Chem. Phys. Lett. 319, 576). Ionisation from those cores is left out.", "on_G₀W₀'s_levels": "The same sum, on ωB97X-D3(BJ)'s orbitals in that basis, with their binding energies from PySCF's G₀W₀ (density-fitted, by analytic continuation), and with no level moved. Each estimates a band of the photoelectron spectrum, without spin–orbit coupling, though beyond about 20 eV a real band often breaks up into satellites. Levels that DFT puts deeper than 40 eV only keep DFT's energies, and are marked so. A level's make-up is Löwdin's, in the free atoms' orbitals.", "dipole_and_polarisability": "ωB97M-V without its VV10 term, in PySCF, with all electrons in x2c-TZVPPall and diffuse functions. The polarisability is the electronic part alone, from the dipole in small static fields."}, "checks_against_measurements": ["On 1 measured peak cross section of a transition metal's compound, BEB on Hartree–Fock's levels is off by 0.30 Å² (2.0%), but that is too few to judge. BEB on G₀W₀'s levels is off by 9.7%.", "The rates, and the cross sections away from the peak, aren't checked.", "On 23 measured first photoelectron bands of transition metals' compounds (mostly closed shells), G₀W₀ is off by a mean of 0.25 eV (2.6%) and at most 0.7 eV, which passes the limit of 5% that was set beforehand. Their deeper levels aren't checked.", "On 16 measured polarisabilities (of hydrides, halides, three metallocenes and OsO4), ωB97M-V is off by a mean of 0.31 Å³ (3.6%), which passes the limit of 6% that was set beforehand, as do its trends. It had no case like this one, so this counts as unchecked."], "vertical_ionisation_energy_eV": {"ωB97M-V": 7.52, "PBE0-D3(BJ)": 7.78, "r²SCAN-D4": 7.87, "B2GP-PLYP-D3(BJ)": 7.92}, "Hartree–Fock_orbitals_[binding_eV,kinetic_eV,electrons]": [[8.1, 46.0, 2, "moved to the ionisation energy"], [8.2, 45.2, 2], [8.4, 45.6, 2], [15.5, 54.1, 4], [16.1, 53.1, 6], [16.5, 50.5, 4], [16.8, 59.2, 2], [17.2, 51.0, 8], [18.0, 49.8, 2], [19.2, 57.3, 2], [20.7, 67.6, 4], [21.5, 70.5, 2], [21.9, 63.4, 2], [22.3, 49.3, 2], [39.5, 75.2, 6], [40.7, 77.5, 4], [49.6, 49.0, 6], [80.6, 32.5, 2], [308.9, 436.2, 8], [561.4, 794.4, 10]], "BEB_cross_section_Å²": {"8 eV": 0.0957, "10 eV": 1.07, "12 eV": 2.09, "15 eV": 3.34, "20 eV": 6.11, "30 eV": 11.6, "50 eV": 16.6, "70 eV": 18.2, "100 eV": 18.4, "200 eV": 15.5, "500 eV": 9.56, "1000 eV": 5.92}, "its_peak": {"eV": 88, "Å²": 18.5}, "BEB_rate_coefficient_for_Maxwellian_electrons_m³_per_s": {"kT = 2 eV": {"value": 1.1e-15, "with_the_methods'_highest_and_lowest_ionisation_energies": [9.6e-16, 1.1e-15]}, "kT = 3 eV": {"value": 5.7e-15, "with_the_methods'_highest_and_lowest_ionisation_energies": [5.3e-15, 5.7e-15]}, "kT = 5 eV": {"value": 2.8e-14, "with_the_methods'_highest_and_lowest_ionisation_energies": [2.6e-14, 2.8e-14]}, "kT = 10 eV": {"value": 1.2e-13, "with_the_methods'_highest_and_lowest_ionisation_energies": [1.2e-13, 1.2e-13]}}, "on_G₀W₀'s_levels": {"G₀W₀_levels_[binding_eV,kinetic_eV,electrons,make-up]": [[7.6, 48.6, 4, "64% Mo 4d, 23% O 2p"], [7.8, 48.3, 2, "65% Mo 4d, 22% O 2p"], [13.3, 53.9, 2, "37% C 2s, 31% O 2p"], [13.7, 57.6, 2, "51% O 2p"], [14.0, 55.2, 2, "44% O 2p, 20% C 2p"], [14.4, 54.5, 4, "65% O 2p, 27% C 2p"], [14.7, 51.3, 4, "59% O 2p, 33% C 2p"], [14.9, 58.2, 2, "73% O 2p"], [15.4, 52.0, 10, "57% O 2p, 29% C 2p"], [17.4, 60.2, 2, "79% O 2p"], [17.7, 66.9, 4, "48% O 2p, 20% C 2s"], [18.3, 71.0, 2, "58% O 2p, 21% O 2s"], [18.6, 60.6, 2, "37% O 2p, 26% C 2s"], [21.1, 50.3, 2, "70% O 2p, 27% H 1s"], [33.2, 77.9, 4, "57% O 2s"], [34.3, 76.6, 6, "62% O 2s"], [44.3, 49.2, 6, "96% Mo 4p", "DFT's"], [71.2, 32.9, 2, "93% Mo 4s", "DFT's"], [282.3, 435.4, 8, "99% C 1s", "DFT's"], [524.7, 793.7, 10, "100% O 1s", "DFT's"]], "BEB_cross_section_Å²": {"8 eV": 0.187, "10 eV": 1.34, "12 eV": 2.4, "15 eV": 3.93, "20 eV": 8.06, "30 eV": 14.4, "50 eV": 19.9, "70 eV": 21.6, "100 eV": 21.5, "200 eV": 17.9, "500 eV": 10.9, "1000 eV": 6.75}, "its_peak": {"eV": 83, "Å²": 21.8}, "BEB_rate_coefficient_for_Maxwellian_electrons_m³_per_s": {"kT = 2 eV": 1.4e-15, "kT = 3 eV": 7.1e-15, "kT = 5 eV": 3.4e-14, "kT = 10 eV": 1.5e-13}, "agreement": "Its first level, at 7.52 eV, is within 1% of ωB97M-V's vertical ionisation energy without its spin–orbit shift. Its peak is 18% above that on Hartree–Fock's levels, and its rate at kT = 3 eV is 24% above theirs."}, "in_ωB97M-V": {"dipole_moment_D": 7.47, "mean_polarisability_Å³": 17.2}, "atoms_in_ωB97X-D3(BJ)_Å": "Mo 0.000 0.000 0.000; C -0.712 1.809 -0.035; O -1.132 2.880 -0.058; C 0.522 0.303 -1.819; O 0.837 0.483 -2.915; C -1.805 -0.588 -0.745; O -2.804 -0.804 -1.255; C 1.781 0.846 0.523; O 2.753 1.415 0.711; O 0.591 -2.102 0.712; H 0.163 -2.858 0.298; H 1.527 -2.308 0.788", "run_times": ["ωB97X-D3(BJ) relaxations of a neutral species, with its vibrations, and its single points in four functionals and with spin–orbit coupling, and its ions at that structure, its Hartree–Fock orbitals and its dipole in small fields, in PySCF (12 atoms): 2,132 s on 8 vCPUs (AMD EPYC).", "ωB97X-D3(BJ) single points of a neutral and its cation, with the neutral's Hartree–Fock orbitals and G0W0 levels, in PySCF (12 atoms): 167 s on 8 vCPUs (AMD EPYC)."]}